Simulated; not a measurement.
{"formula": "YCrOTe2", "space_group": "C2/m", "property": "lattice thermal conductivity", "of": {"temperature_K": 600}, "method": {"name": "the phonons' Boltzmann equation with three-phonon, four-phonon and isotope scattering but none by electrons or spins, and wave-like tunnelling between branches, on forces from r²SCAN", "program": "The DFT code, phono3py 4.13 and FourPhonon 1.3, with our own scripts for the force constants", "known_error": "In our test on six metals, against the lattice's part in published calculations that have the electrons' scattering, three came within 15% and three were about 2 to 4 times too high, and four carbides and nitrides that we checked for their high values were 4 to 9 times too high."}, "notes": ["The crystal is taken as perfectly ordered, and any mixing of its elements on one kind of site, as in a solid solution, would usually lower the conductivity, and greatly if their masses differ widely.", "The conductivity is a mean over directions, for the perfect lattice as it is at 0 K, whether or not that survives to this temperature.", "The force constants were fitted to the forces in 142 randomly displaced supercells, without the long-range forces of Born charges, which need a gap.", "The forces are those of the ferromagnetic state that was calculated, at 0 K. Heat that the spins carry is left out, and so is their scattering of phonons. That scattering would lower the lattice's part, above all where the spins are disordered.", "In r²SCAN the crystal has no gap, or one of under 0.1 eV. Heat that electrons carry, which is most of a good metal's, is left out, and so is their scattering of phonons. In our test, InAs, InSb and black phosphorus, whose calculated gaps are under 0.1 eV, came within 13% of their measured conductivities. Cu, TiC and θ-TaN came within 15% of the lattice's part in published calculations that have that scattering, but W was 4 times as high. Al was about 2 to 3.5 times as high as published even without it. TiN, HfN, TaC and NbC, which were checked for their high values, were 4 to 9 times as high as published lattice parts.", "The strongest bonds set the cubic forces' share, which says little of a loosely held atom.", "The carriers' medians are weighted by the heat that each mode carries, and that of the free path needn't be the product of the other two. These medians follow whichever modes still carry the heat, so more scattering can raise them.", "The carriers' speed along a direction is only its part that way, and the figures that name no direction are of the mean.", "Branches are counted from the lowest at each wavevector.", "The phonons' mesh has 1,050 wavevectors, and a listed mode's share of the heat is that of all its equivalent wavevectors together. The modes nearest Γ also stand for the longer waves that the mesh misses, so their shares, and those of the lowest frequencies, depend on the mesh.", "Tunnelling between branches is in the conductivity, and is left out of the shares of the heat and of the medians.", "An element's sites are numbered in the order in which the structure lists them.", "The heat capacity and the diffusivity too are the vibrations' alone.", "The supercells' electrons are smeared by 0.2 eV, which weakens any anomaly that comes from the Fermi surface.", "Wavevectors q are in the reciprocal axes of the conventional cell.", "The values leave out spin–orbit coupling.", "The remaining notes are on the crystal's structure and ground state.", "r²SCAN can give a metal moments that are too large, or that the real one lacks, and can choose the wrong order."], "caution": "Some of these results are doubtful; see the notes after them.", "values": {"conductivity_W_per_m_K": 1.6, "conductivity_by_axis_W_per_m_K": {"a": 1.5, "b": 2.5, "c": 0.93}, "principal_conductivities_W_per_m_K": [0.89, 1.5, 2.5], "isotopically_pure_conductivity_W_per_m_K": 1.7, "conductivity_in_100_nm_grains_W_per_m_K": 1.4, "conductivity_by_axis_within_one_100_nm_grain_W_per_m_K": {"a": 1.2, "b": 2.1, "c": 0.81}, "frequency_below_which_heat_is_carried_in_100_nm_grains_cm-1": {"50%": 60, "90%": 111}, "percent_of_heat_by_the_lowest_three_branches_in_100_nm_grains": 61, "lattice_thermal_diffusivity_mm2_per_s": 0.88, "isochoric_heat_capacity_MJ_per_m3_K": 1.87, "heat_carriers": {"median_free_path_nm": 9.2, "median_speed_km_per_s": 2.0, "median_lifetime_ps": 4.7, "percent_of_heat_capacity_that_carries_half_the_heat": 2.2}, "heat_carriers_along_the_best_direction": {"median_speed_km_per_s": 1.6, "median_lifetime_ps": 4.5, "percent_of_heat_capacity_that_carries_half_the_heat": 1.8}, "heat_carriers_along_the_worst_direction": {"median_speed_km_per_s": 1.1, "median_lifetime_ps": 4.6, "percent_of_heat_capacity_that_carries_half_the_heat": 1.2}, "frequency_below_which_heat_is_carried_cm-1": {"50%": 55, "90%": 105}, "percent_of_heat_by_frequency_cm-1": {"0 to 20": 9, "20 to 40": 23, "40 to 60": 23, "60 to 80": 22, "80 to 100": 11, "100 to 120": 5, "120 to 140": 2, "over 140": 5}, "percent_of_heat_by_branch": {"1": 20, "2": 22, "3": 24, "4": 8, "5": 7, "6": 3, "7 to 30": 16}, "modes_that_carry_the_most_heat": [{"branch": 3, "at": "q = (0, 1/15, 0)", "equivalent_wavevectors": 2, "frequency_cm-1": 26, "speed_km_per_s": 4.5, "lifetime_ps": 29, "percent_of_heat": 2.9}, {"branch": 3, "at": "q = (1/5, 0, 0)", "equivalent_wavevectors": 2, "frequency_cm-1": 26, "speed_km_per_s": 4.6, "lifetime_ps": 16, "percent_of_heat": 1.6}, {"branch": 3, "at": "q = (1/5, 1/15, 0)", "equivalent_wavevectors": 4, "frequency_cm-1": 34, "speed_km_per_s": 4.1, "lifetime_ps": 10, "percent_of_heat": 1.4}, {"branch": 3, "at": "q = (0, 1/15, 1/7)", "equivalent_wavevectors": 4, "frequency_cm-1": 32, "speed_km_per_s": 4.2, "lifetime_ps": 9.3, "percent_of_heat": 1.3}, {"branch": 3, "at": "q = (1/5, 0, 1/7)", "equivalent_wavevectors": 2, "frequency_cm-1": 36, "speed_km_per_s": 4.4, "lifetime_ps": 17, "percent_of_heat": 1.3}, {"branch": 2, "at": "q = (0, 1/15, 1/7)", "equivalent_wavevectors": 4, "frequency_cm-1": 18, "speed_km_per_s": 2.3, "lifetime_ps": 27, "percent_of_heat": 1.2}, {"branch": 2, "at": "q = (1/5, 1/15, 0)", "equivalent_wavevectors": 4, "frequency_cm-1": 22, "speed_km_per_s": 2.6, "lifetime_ps": 18, "percent_of_heat": 1.0}, {"branch": 3, "at": "q = (0, 0, 1/7)", "equivalent_wavevectors": 2, "frequency_cm-1": 18, "speed_km_per_s": 3.6, "lifetime_ps": 17, "percent_of_heat": 1.0}], "heat_capacity_weighted_anharmonic_linewidth_percent_of_frequency": 4.0, "cubic_forces_at_classical_thermal_displacements_percent_of_harmonic": 26, "four_phonon_percent_of_heat_carrying_phonons_scattering": 12, "tunnelling_percent_of_conductivity": 11}, "structure": {"cell": {"a": 11.933, "b": 3.922, "c": 9.275, "beta": 95.44}, "sites": [["Y", "4i", 0.2104, 0, 0.3466], ["Cr", "2a", 0, 0, 0], ["Cr", "2d", 0, 0.5, 0.5], ["O", "4i", 0.3342, 0, 0.5467], ["Te", "4i", 0.0595, 0, 0.7089], ["Te", "4i", 0.351, 0, 0.9316]], "relaxed_in": "r²SCAN", "starting_structure": "a calculated one, made by putting other elements into a structure from the Materials Project or the Crystallography Open Database and relaxing it with the learned potential PET-OMat"}, "ground_state": {"method": "r²SCAN", "program": "dft", "energy_above_hull_meV_per_atom": 118, "magnetic_order": "ferromagnetic"}, "notes_on_the_results": {"notes": ["The direction of the lowest principal value lies 15° from c.", "The conductivity would be 15% higher without four-phonon scattering, and 3% lower in the relaxation-time approximation.", "Our own correction for the longest sound waves, which phono3py's mesh samples poorly, gives 8% of the conductivity.", "The grains' walls are taken to scatter every phonon. The conductivity in grains includes 0.17 W/(m K) of tunnelling, which was calculated again with the walls' scattering added to the modes' widths. The values by axis within one grain include tunnelling.", "Tunnelling isn't calculated again for the mean values without four-phonon scattering and with one isotope of each element, but is held at 0.17 W/(m K).", "By the fitted force constants, the lowest optical mode at Γ is 63 cm⁻¹, moving the atoms mostly along b, with 72% of its kinetic energy on Te (53% on Te2 and 19% on Te1), 16% on Cr and 11% on Y; and the lowest mode of the waves that double the cell, at q = (0, 0, 1/2), is 34 cm⁻¹, moving the atoms mostly along a, with 42% of its kinetic energy on Te (36% on Te1), 41% on Y and 11% on Cr (11% on Cr2). Under 40 cm⁻¹ the fit can be off by tens of cm⁻¹, and can hide a weak instability. A mode can be low because its atoms are heavy, so these shares needn't show which atom is held most loosely.", "At 600 K its phonons are strongly damped. Heat then also shifts their frequencies, which is left out, and can change the value by a third or more.", "A separate calculation of its harmonic spectrum, by frozen waves, found no imaginary mode at its own wavevectors."]}, "run_times": {"this_property": ["Drawing of randomly displaced supercells: 1 s on 4 vCPUs (Intel Xeon).", "r²SCAN single point, 146 runs (spin-polarised): from 23 s (30 atoms, 36 k-points) to 2.8 min (50 atoms, 48 k-points) on 16 vCPUs, summing to 2.5 h.", "phono3py and FourPhonon, phonon Boltzmann transport with three-phonon scattering and randomly sampled four-phonon processes, after a fit of force constants to given forces (10 atoms, 1,050 three-phonon q-points): 5.1 min on 16 vCPUs (AMD EPYC).", "Together these used 41 vCPU-hours."]}}